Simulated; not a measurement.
{"material": "amorphous Al₆₄Zr₃₀Hf₆ oxide", "family": "optical oxide films and glasses", "design": {"base": "Al", "second": "Zr", "second_percent": 30, "third": "Hf", "third_percent": 6, "fourth": null, "fourth_percent": 0}, "nominal_atomic_percent": {"Al": 23.88, "Hf": 2.24, "O": 62.69, "Zr": 11.19}, "method": "One cell of this glass, which learned potentials quenched from the melt and DFT then relaxed. One cell's values scatter about the glass's. Springs kept the hot anions from pairing. So fast a quench leaves more disorder than a real glass has, and the composition may really crystallise or unmix. VASP then calculated the cells in r²SCAN+rVV10 at one k-point, without spin. A cell counts as relaxed if no force is over 0.15 eV/Å. A learned potential proposes how the ions follow a strain or a field, and directions in which it slides are pinned. That can leave one cell's modulus a fifth too high. The moduli are Voigt's averages, an upper bound. Neighbours are counted within 1.32 times the cation's usual distance to its three nearest anions, and their means are over the cations. The mean bond length averages each kind of bond's median. The formation energy is from the elements' crystals and molecules, whose runs had their own cutoff and k-meshes, with no correction. The electrons' responses are plain r²SCAN's. The spectrum is of independent electrons on a finer mesh, with the empty bands raised by HSE06's shift. Tauc's line is fitted where α is 30,000 to 200,000 per cm, and no gap is given where it ends well below the cells' lowest transitions. The index is at 633 nm, from ε∞ in a finite field, with that spectrum's dispersion.", "check_against_measurements": {"summary": "Against measurements on dense films and bulk glasses of oxides and oxynitrides, this method's mean error, and its root-mean-square error in a change, were: density 1% low and 5% (45 cases); Young's modulus 18% low and 21% (29 cases); index 1% high and 3% (34 cases); dielectric constant κ 3% low and 37% (76 cases); Tauc gap 13% low and 23% (31 cases, and 1 with no value). Over amorphous materials of all sorts, they were 1% high and 2% for 50 bond lengths, and 1% high and 13% for 53 coordination numbers. No formation energy or thermal conductivity was compared.", "properties": {"density": {"bar": "met", "least_change_taken_as_resolved": "12%"}, "Young's modulus": {"bar": "missed, with an error in a change of 21% (23% among films), against a bar of 11% and 64% for predicting no change", "least_change_taken_as_resolved": "26%"}, "refractive index": {"bar": "missed, with an error in a change of 4.1% among films, against a bar of 3.5% and 19% for predicting no change", "least_change_taken_as_resolved": "7%"}, "dielectric constant κ": {"bar": "missed, with an error in a change of 37% (45% among films), against a bar of 15% and 90% for predicting no change", "least_change_taken_as_resolved": "57%"}, "Tauc gap": {"bar": "missed, with an error in a change of 23%, against a bar of 9% and 39% for predicting no change", "least_change_taken_as_resolved": "26%"}, "mean bond length": {"bar": "missed, with an error in a change of 2.7% among films, against a bar of 2% and 22% for predicting no change", "least_change_taken_as_resolved": "4%"}, "mean coordination number": {"bar": "missed, with an error in a change of 13% (15% among films), against a bar of 10% and 69% for predicting no change", "least_change_taken_as_resolved": "17%"}}}, "known_limit": "In the comparison with measurements, five of nine films with much La or Zr had a calculated κ of 1.6 to 1.8 times the measured one, though two of LaLuO₃ had a third too little. So a rise in κ that comes from adding either may not be real.", "atoms_in_the_cell": {"Al": 24, "Hf": 3, "O": 64, "Zr": 11}, "density_g_per_cm3": 4.446, "youngs_modulus_gpa": 136.051, "mean_coordination": 5.079, "mean_bond_length_angstrom": 1.94, "formation_energy_ev_per_atom": -3.386, "static_dielectric_constant": 13.141, "refractive_index": 1.873, "tauc_gap_ev": 5.412, "bulk_modulus_gpa": 119.554, "shear_modulus_gpa": 51.915, "electronic_dielectric_constant": 3.424, "hse06_gap_between_levels_at_gamma_ev": 5.515, "failures": [], "structure_from_the_learned_potential": {"cubic_cell_side_angstrom": 10.621, "positions_angstrom": {"Al": [[7.597, 6.839, 6.513], [7.879, 5.916, 0.978], [4.9, 7.968, 3.337], [6.02, 9.684, 6.349], [8.446, 0.903, 5.944], [1.71, 4.678, 4.056], [6.829, 6.215, 3.647], [1.392, 2.6, 6.341], [10.293, 8.736, 5.866], [7.331, 9.668, 3.633], [0.389, 3.811, 8.62], [7.103, 0.699, 1.161], [8.071, 5.41, 8.824], [5.948, 2.0, 7.095], [3.199, 0.598, 5.096], [5.561, 8.01, 8.416], [6.304, 8.622, 0.69], [2.26, 7.557, 0.694], [7.456, 4.079, 5.803], [1.452, 7.718, 3.653], [2.964, 10.041, 7.805], [10.075, 7.445, 9.969], [3.614, 8.321, 5.671], [6.137, 0.444, 9.312]], "Hf": [[8.689, 2.804, 10.498], [5.651, 1.829, 3.896], [3.996, 4.681, 2.286]], "O": [[7.16, 10.478, 5.208], [4.612, 2.818, 2.641], [4.508, 9.201, 7.449], [1.634, 1.371, 5.111], [6.487, 0.304, 7.558], [3.513, 6.345, 1.0], [2.974, 3.049, 7.057], [7.882, 2.203, 1.727], [5.212, 2.009, 8.734], [1.989, 4.37, 2.337], [6.398, 0.345, 2.814], [1.775, 9.074, 8.61], [0.919, 3.995, 5.414], [0.754, 7.579, 6.694], [7.416, 4.671, 10.387], [2.694, 9.839, 6.045], [6.681, 5.851, 5.332], [9.013, 6.894, 8.777], [9.06, 4.489, 4.876], [0.432, 10.533, 1.907], [10.292, 9.202, 10.331], [1.592, 3.676, 9.914], [7.835, 5.271, 2.592], [3.989, 7.361, 9.216], [4.906, 8.886, 1.808], [7.616, 1.15, 10.044], [0.229, 2.41, 2.985], [6.05, 9.217, 9.655], [9.8, 10.399, 6.106], [9.78, 3.929, 1.259], [5.412, 0.641, 0.423], [0.84, 6.195, 4.286], [9.366, 4.087, 9.094], [9.074, 7.421, 5.688], [6.416, 6.882, 0.626], [8.276, 5.219, 7.059], [5.149, 6.164, 3.091], [3.467, 6.77, 6.545], [9.045, 9.794, 3.399], [2.651, 0.845, 8.783], [2.591, 9.37, 0.54], [0.316, 2.408, 7.629], [10.447, 1.678, 10.502], [7.68, 2.355, 6.621], [1.028, 7.761, 1.972], [6.312, 6.271, 8.552], [1.167, 6.908, 10.032], [5.728, 3.757, 6.575], [3.16, 7.847, 3.959], [0.879, 5.284, 7.732], [4.759, 1.32, 5.707], [6.868, 7.982, 3.383], [4.351, 3.964, 0.305], [0.625, 9.057, 4.382], [6.753, 8.242, 7.051], [6.95, 3.25, 4.211], [2.475, 1.463, 0.673], [5.109, 8.901, 4.946], [9.213, 7.073, 0.869], [9.074, 1.644, 4.446], [3.423, 4.603, 4.472], [3.68, 0.411, 3.451], [7.725, 9.588, 1.185], [3.794, 4.828, 8.547]], "Zr": [[1.193, 10.61, 10.205], [0.973, 2.914, 1.168], [9.796, 8.959, 1.723], [8.898, 3.362, 3.179], [10.335, 5.679, 6.05], [3.843, 0.078, 1.515], [4.933, 5.745, 10.06], [4.024, 4.708, 6.452], [3.424, 2.864, 9.279], [2.066, 7.014, 8.172], [0.037, 0.514, 3.909]]}}, "structure_relaxed_by_dft": {"cubic_cell_side_angstrom": 10.624, "positions_angstrom": {"Al": [[7.587, 6.832, 6.529], [7.882, 5.921, 0.98], [4.901, 7.974, 3.338], [6.02, 9.691, 6.34], [8.454, 0.904, 5.946], [1.704, 4.671, 4.057], [6.833, 6.219, 3.655], [1.402, 2.598, 6.347], [10.28, 8.734, 5.865], [7.331, 9.677, 3.624], [0.397, 3.809, 8.627], [7.098, 0.702, 1.159], [8.085, 5.405, 8.828], [5.945, 2.004, 7.1], [3.201, 0.596, 5.096], [5.556, 8.009, 8.409], [6.296, 8.627, 0.686], [2.266, 7.57, 0.694], [7.454, 4.072, 5.808], [1.452, 7.712, 3.654], [2.96, 10.04, 7.798], [10.079, 7.454, 9.98], [3.619, 8.324, 5.679], [6.135, 0.441, 9.314]], "Hf": [[8.697, 2.792, 10.502], [5.648, 1.826, 3.9], [3.994, 4.692, 2.294]], "O": [[7.16, 10.493, 5.203], [4.622, 2.829, 2.643], [4.495, 9.187, 7.435], [1.642, 1.377, 5.113], [6.461, 0.301, 7.56], [3.51, 6.35, 0.998], [2.974, 3.052, 7.067], [7.884, 2.197, 1.73], [5.233, 2.032, 8.748], [1.992, 4.368, 2.34], [6.389, 0.347, 2.81], [1.763, 9.081, 8.605], [0.92, 3.993, 5.421], [0.741, 7.582, 6.692], [7.425, 4.675, 10.391], [2.685, 9.837, 6.038], [6.679, 5.845, 5.34], [9.038, 6.885, 8.774], [9.062, 4.486, 4.878], [0.445, 10.543, 1.911], [10.297, 9.206, 10.337], [1.597, 3.678, 9.916], [7.835, 5.274, 2.593], [3.991, 7.352, 9.207], [4.901, 8.887, 1.806], [7.618, 1.14, 10.045], [0.241, 2.414, 2.995], [6.04, 9.215, 9.652], [9.796, 10.394, 6.121], [9.782, 3.92, 1.258], [5.408, 0.638, 0.415], [0.837, 6.193, 4.283], [9.375, 4.08, 9.1], [9.064, 7.414, 5.69], [6.424, 6.889, 0.623], [8.279, 5.207, 7.062], [5.154, 6.17, 3.098], [3.459, 6.77, 6.548], [9.043, 9.817, 3.392], [2.665, 0.84, 8.78], [2.591, 9.375, 0.526], [0.322, 2.405, 7.634], [10.453, 1.679, 10.5], [7.683, 2.349, 6.631], [1.036, 7.774, 1.971], [6.33, 6.278, 8.543], [1.17, 6.921, 10.037], [5.732, 3.753, 6.569], [3.16, 7.85, 3.961], [0.888, 5.281, 7.735], [4.754, 1.325, 5.712], [6.87, 7.987, 3.394], [4.358, 3.973, 0.318], [0.609, 9.047, 4.376], [6.747, 8.247, 7.042], [6.956, 3.241, 4.215], [2.483, 1.467, 0.663], [5.106, 8.919, 4.939], [9.222, 7.072, 0.877], [9.087, 1.648, 4.456], [3.421, 4.616, 4.473], [3.682, 0.429, 3.451], [7.716, 9.59, 1.192], [3.831, 4.809, 8.553]], "Zr": [[1.189, 10.62, 10.185], [0.977, 2.917, 1.177], [9.809, 8.966, 1.735], [8.899, 3.36, 3.18], [10.331, 5.675, 6.05], [3.838, 0.081, 1.514], [4.938, 5.747, 10.066], [4.028, 4.714, 6.455], [3.434, 2.861, 9.297], [2.047, 7.022, 8.17], [0.044, 0.522, 3.914]]}}, "run_times": ["melt and quench on the learned potential PET-MAD-S 1.6 (with VASP's single points, to correct its pressure), 5 runs (99 to 102 atoms): 4,754 to 8,973 s each on 4 vCPUs (AMD EPYC, Intel Xeon).", "r²SCAN+rVV10 relaxation in VASP, 6 runs (99 to 102 atoms): 243 to 567 s each on 16 vCPUs (AMD EPYC, Intel Xeon).", "r²SCAN response to a field in VASP, 4 runs (99 to 102 atoms): 1,210 to 1,593 s each on 16 vCPUs (AMD EPYC).", "r²SCAN+rVV10 force constants in VASP, 4 runs (99 to 102 atoms): 518 to 716 s each on 16 vCPUs (AMD EPYC).", "r²SCAN+rVV10 elastic constants in VASP, 6 runs (99 to 102 atoms): 618 to 1,150 s each on 16 vCPUs (AMD EPYC, Intel Xeon).", "HSE06 levels in VASP, 4 runs (99 to 102 atoms): 132 to 271 s each on 16 vCPUs (AMD EPYC, Intel Xeon).", "r²SCAN optical spectrum in VASP, 4 runs (99 to 102 atoms): 472 to 693 s each on 16 vCPUs (AMD EPYC).", "melt and quench on the learned potential PET-MAD-S 1.6 (102 atoms): 4,996 s on 4 vCPUs (AMD EPYC)."]}